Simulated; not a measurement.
{"formula": "Sr2MnRh3As4", "space_group": "P-4m2", "property": "magnetic ground state among collinear orders", "method": {"name": "r²SCAN", "program": "dft", "known_error": "On metals of V to Ni other than oxides and halides in our tests, it told rightly whether a magnet has a net moment or is an antiferromagnet in 82 of 96, made strong magnets' net moments 14% too large on average, and gave moments to 13 of 22 that have no magnetic order. Its competing phases and elements may have used any of our builds. Put on one zero, their energies agreed within 0.13 meV per atom in nine of ten, but about one magnetic run in fifty ended in another state."}, "notes": ["The moments are spins alone, and a site's is that within a sphere whose radius is about 0.4 of its atom's shortest bond.", "A label such as As3 counts that element's sites, in the structure's order.", "Plain r²SCAN's moments in the antiferromagnetic metals that we tested were about right where the measured ones are large, but 1 to 2 μB too high where those are about 2 μB or less. Plain r²SCAN also gives moments, small or large, to many metals that have no magnetic order."], "caution": "Some of these results are doubtful; see the notes after them.", "values": {"magnetic_order": "antiferromagnetic", "kind_of_order_is_decided_in_this_method": true, "net_moment_μB_per_formula_unit": 0.0, "site_moments_μB": {"Mn": [3.87, -3.87], "As3": [0.06, -0.06, 0.0]}, "list_of_orders": [{"order": "the ground state's order (spins opposed in half of the Mn–Mn pairs at 4.36 Å and none at 10.11 Å)", "energy_meV_per_magnetic_atom": -22}, {"order": "spins opposed in half of the Mn–Mn pairs at 4.36 Å and all at 10.11 Å", "energy_meV_per_magnetic_atom": -21}, {"order": "spins opposed in half of the Mn–Mn pairs at 4.36 Å and half at 10.11 Å", "energy_meV_per_magnetic_atom": -18.5}, {"order": "spins opposed in none of the Mn–Mn pairs at 4.36 Å and all at 10.11 Å", "energy_meV_per_magnetic_atom": -11.6}, {"order": "spins opposed in all of the Mn–Mn pairs at 4.36 Å and all at 10.11 Å", "energy_meV_per_magnetic_atom": -2.3}, {"order": "parallel spins", "energy_meV_per_magnetic_atom": 0}]}, "structure": {"cell": {"a": 4.349, "c": 10.158}, "sites": [["Sr", "2g", 0, 0.5, 0.2579], ["Mn", "1a", 0, 0, 0], ["Rh", "1b", 0.5, 0.5, 0], ["Rh", "2g", 0, 0.5, 0.6123], ["As", "1c", 0.5, 0.5, 0.5], ["As", "1d", 0, 0, 0.5], ["As", "2g", 0, 0.5, 0.863]], "relaxed_in": "r²SCAN", "starting_structure": "a calculated one from the Alexandria database"}, "ground_state": {"method": "r²SCAN", "program": "dft", "energy_above_hull_meV_per_atom": 76}, "notes_on_the_results": {"notes": ["By their coarse meshes of k-points, the list's energies can be several meV off.", "Spins are opposed in half of the Mn–Mn pairs at 4.35 Å and in all at 6.15 Å. The spins form alternating (100) layers, 4.3 Å apart.", "This is the lowest state found from seven collinear starts. The list's distances and energies, per Mn, are from rougher runs with fewer k-points, on the structure relaxed from parallel spins. With the two compared states relaxed and with the full k-points, this state lies 19.3 meV per Mn below parallel spins. The list leaves out further states, from +0.7 up."]}}